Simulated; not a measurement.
{"formula": "Cd2Os(CN)6", "space_group": "P-31m", "property": "band gap", "method": {"name": "HSE06, without phonons or spin–orbit coupling, but for the values that name the coupling", "program": "dft"}, "notes": ["If this gap lies between the filled and the empty d levels of Os, excitations within that shell can absorb light far below it.", "The change that spin–orbit coupling makes to the gap is from HSE06 made self-consistent with it."], "values": {"band_gap_eV": 3.73, "gap_type": "direct", "valence_top_at": "Γ", "conduction_bottom_at": "Γ", "least_direct_gap_eV": 3.73, "band_gap_with_spin_orbit_eV": 3.48, "least_direct_gap_with_spin_orbit_eV": 3.48}, "structure": {"cell": {"a": 6.363, "c": 6.616}, "sites": [["Cd", "2c", "1/3", "2/3", 0], ["Os", "1b", 0, 0, 0.5], ["C", "6k", 0.2501, 0, 0.3153], ["N", "6k", 0.3864, 0, 0.1956]], "relaxed_in": "r²SCAN", "starting_structure": "a calculated one from the Open Quantum Materials Database"}, "ground_state": {"method": "r²SCAN", "program": "dft", "energy_above_hull_meV_per_atom": 114, "band_gap_eV": 2.96, "band_gap_with_spin_orbit_eV": 2.76, "magnetic_order": "none"}, "notes_on_the_results": {"on_the_method": {"known_error": "In our tests on 13 compounds of Ru, Rh or Os without moments, to which it gave under 2.3 eV, HSE06's gap was always wider than the measured one, by 0.35 eV on average."}}, "run_times": {"this_property": ["HSE06 single point with band energies (15 atoms, 4×4×4 k-mesh, bands at 2 k-points): 20 s on 16 vCPUs (AMD EPYC).", "HSE06 single point (15 atoms, 3×3×3 k-mesh): 10 s on 16 vCPUs (AMD EPYC).", "HSE06+SOC single point (15 atoms, 3×3×3 k-mesh): 50 s on 16 vCPUs (AMD EPYC).", "Together these used 21 vCPU-minutes."]}}